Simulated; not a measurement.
{"formula": "NaTl2InBr6", "space_group": "R-3", "property": "Bader charges", "method": {"name": "r²SCAN+rVV10, with Bader's analysis of the density", "program": "our DFT code", "known_error": "In our tests on over 100 crystals, our DFT code's and VASP's mean charges of an element differed by 0.01 e in the median, and by about 0.3 e at most, in perchlorates, where our DFT code's match a calculation with all the electrons."}, "notes": ["A Bader charge is not an oxidation state: in a salt it's usually smaller, and in an alloy it also counts how the atoms share the space.", "Our own script averages the atoms' charges, and gives any maximum of the density on a bond between two like atoms of a non-metal or metalloid to those atoms.", "The values leave out spin–orbit coupling.", "The remaining notes are on the crystal's structure and ground state.", "Without spin–orbit coupling, the gap in r²SCAN+rVV10 of a halide of Tl or Pb is typically about 10% too narrow."], "structure": {"cell": {"a": 7.831, "c": 17.81}, "sites": [["Na", "3a", 0, 0, 0], ["Tl", "6c", 0, 0, 0.2585], ["In", "3b", 0, 0, 0.5], ["Br", "18f", 0.0229, 0.4322, 0.2524]], "relaxed_in": "r²SCAN+rVV10", "starting_structure": "a calculated one from the Alexandria database"}, "values": {"mean_charges_e": {"Na": 0.87, "Tl": 0.73, "In": 1.56, "Br": -0.65}, "mean_basin_volumes_Å3": {"Na": 9.3, "Tl": 33.7, "In": 14.8, "Br": 37.3}}, "ground_state": {"method": "r²SCAN+rVV10", "program": "our DFT code", "energy_above_hull_meV_per_atom": 23, "magnetic_order": "none"}, "notes_on_the_results": {"notes": ["The remaining notes are on the crystal's structure and ground state.", "The crystal's relaxation began in space group R3 with 10 atoms in the primitive cell, and ended within 0.03 Å of the higher symmetry of space group R-3."]}, "run_times": {"this_property": ["Our DFT code, r²SCAN+rVV10 single point with Bader charges (10 atoms, 5×5×5 k-mesh): 37 s on 4 vCPUs (Intel Xeon)."]}}